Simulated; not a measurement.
{"step": "Hf(CH3)2(Cp)* → Hf(CH3)2* + (Cp)*", "abbreviations": {"Cp": "cyclopentadienyl, C5H5"}, "face": "HfSi(210)", "about": "Part of a network of reactions for the thermal atomic layer deposition of HfSi on itself. The slab was cut from the crystal at rev-vdW-DF2's lattice (a = 6.878, b = 3.778, c = 5.234 Å), and is 6.0 Å thick, with its lowest 42% of atoms held and Si outermost. In rev-vdW-DF2 it had the lowest surface energy of 39 endings of 9 low-index faces that aren't polar, each in its smallest cell, at chemical potentials midway between those of the film's equilibria with its two neighbouring solids. In rev-vdW-DF2's tests of this slab with Cl, CO and an adatom, a finer k-mesh than the energies' moved an energy of adsorption by up to 0.004 eV (0.2%), a wider cell (where the site was the same) by 0.009 eV (0.5%), and more held layers by 0.07 eV (4.1%), where the percentages are of those energies' mean size.", "method": "Plane-wave PAW DFT in our DFT code. rev-vdW-DF2 made the structures and vibrations, from starts that learned potentials proposed, and r²SCAN+rVV10, optB88-vdW and RPBE are single points on those structures. optB88-vdW is close kin to rev-vdW-DF2, so their agreement shows little, and RPBE has no dispersion, so it binds large fragments too weakly. A star marks what is adsorbed. Each fragment is alone in its cell on a clean face, where a film that grows is crowded and rough. Energies are electronic, with no zero-point energy unless they say so. The slab is Hf24Si24, with its lowest 20 atoms held, in a cell of 1.07 nm² by 25 Å, with a dipole correction. Its k-mesh is 2×2 shifted for structures and 3×3 for energies, which are extrapolated from a Gaussian smearing of 0.2 eV. Each energy had a search for lower electronic states. rev-vdW-DF2's also tested for a magnet, and the other methods have spin only where it found one. Wavenumbers are with the slab held still, so by the reduced mass the stretch of a bond to one of its atoms is too low, by up to about half where that atom is much the lighter. Reactants and products are each at their lowest found, and apart, from runs that aren't among those timed here. Atoms count as bonded within 1.22 times the sum of their covalent radii plus 0.1 Å, and hollows of different stacking aren't told apart.", "search": "The learned potential PET-MAD began 32 scans, and refined the lowest, which it also tried at 24 other places. Another learned potential climbed from 32 copies of the lowest tops. DFT tried 3 of the lowest paths, and a lower one may exist. Moves between sites and conformers are taken to be faster than the step. One calculator jumped between all these structures, which is the likely cause of any warning on its trajectory's energy.", "known_errors": ["Against 15 barriers of small molecules on Ru, Rh, Ir and NiAl, derived from measurements (three are those of functionals that match molecular beams, one of them RPBE), the mean absolute error was 0.41 eV (46% of the mean size) in rev-vdW-DF2, 0.50 (55%) in r²SCAN+rVV10, 0.35 (39%) in optB88-vdW and 0.16 (18%) in RPBE. On average rev-vdW-DF2 put the 7 from the gas 0.56 eV (77%) too low, the 5 splittings on the surface 0.29 eV (31%) too low and the 3 recombinations 0.28 eV (22%) too high. In rev-vdW-DF2, 29 differences between them of over 0.2 eV (0.87 on average) were 58% off, and 86% had the right sign. So rev-vdW-DF2 missed our pass mark (0.2 eV and 25%, with differences under 50% off and 85% right in sign). RPBE met it. Trends between faces are barely tested. No measured case had a halogen, a precursor or a large ligand, or was on Mo or a silicide.", "In all 26 whole reactions that were checked against tabulated enthalpies (of metal halides, carbonyls and RuO₄), all four methods put the way from the gaseous precursor to the film too far uphill, by a mean 1.6 to 1.9 eV a molecule (47% to 57% of the mean size). Their spread doesn't show this error, and how it's shared among the steps is unknown.", "A random 162 steps were searched again on PET-MAD alone, about three times as hard and from another seed. In rev-vdW-DF2 its top was over 0.1 eV lower (about 14% of a typical barrier) in 24, and that much higher in 11. Only 10 of the lower ones were converged saddles that lead to the products, and those were at most 0.5 eV lower.", "As a test of the program alone, VASP made r²SCAN+rVV10 single points on the same structures for 1099 steps of smaller fragments without spin. Its barriers differed from our DFT code's by a mean 0.004 eV (0.6% of their mean size), and by at most 0.03."], "outcome": "The top is a saddle that was converged on DFT's forces, with a negative curvature along its mode. DFT relaxations from its two sides gave the structures before and after it. Those could stop at 0.05 eV/Å, so either may be a shelf and no true minimum. It's the highest point of a path of several stages, not all of which DFT followed.", "top_above_the_reactants_eV": {"rev-vdW-DF2": 1.41, "r²SCAN+rVV10": 1.57, "optB88-vdW": 1.35, "RPBE": 1.36, "range": "0.22 eV, 15% of their mean size (0.22 eV without RPBE)"}, "reaction_energy_eV": {"rev-vdW-DF2": 0.79, "r²SCAN+rVV10": 0.98, "optB88-vdW": 0.79, "RPBE": 0.76, "range": "0.22 eV, 27% of their mean size (0.19 eV without RPBE)", "signs": "agree"}, "rates": {"about": "By transition-state theory, at kT/h over the highest in free energy of the top and the two sides, with no tunnelling, diffusion or count of equivalent paths. Where two fragments meet, a constant is per site, and is to be multiplied by both coverages. The adsorbate's atoms vibrate harmonically on a rigid slab, with imaginary modes and those under 50 cm⁻¹ raised to that, which understates the entropy of what is loosely bound.", "°C": [200, 300, 400], "forward": {"rev-vdW-DF2_zero_point_change_to_the_top_eV": -0.1, "rev-vdW-DF2_prefactor_over_the_top_at_300_°C_per_s": "3.2e+13", "log10_rate_constant_per_s": {"rev-vdW-DF2": [-0.6, 2.0, 3.8], "r²SCAN+rVV10": [-2.3, 0.6, 2.6], "optB88-vdW": [0.1, 2.5, 4.2], "RPBE": [-0.1, 2.4, 4.1], "range": [2.4, 1.9, 1.6], "range_without_RPBE": [2.4, 1.9, 1.6]}}, "backward": {"rev-vdW-DF2_zero_point_change_to_the_top_eV": -0.06, "rev-vdW-DF2_prefactor_over_the_top_at_300_°C_per_s": "8.3e+12", "log10_rate_constant_per_s": {"rev-vdW-DF2": [6.8, 7.9, 8.7], "r²SCAN+rVV10": [7.1, 8.2, 8.9], "optB88-vdW": [7.5, 8.5, 9.2], "RPBE": [7.0, 8.1, 8.8], "range": [0.7, 0.6, 0.5], "range_without_RPBE": [0.7, 0.6, 0.5]}}}, "in_rev-vdW-DF2": {"apart": {"Hf(CH3)2(Cp)*": "Hf to 3 Hf and 2 Si; C to 1 Hf (×2); H to 1 Hf (×2)", "Hf(CH3)2*": "Hf to 4 Hf and 2 Si; C to 1 Hf (×2)", "(Cp)*": "C to 1 Hf (×5)"}, "along_the_path": {"before": {"eV_against_the_top_on_the_structures_mesh": -0.7, "parting_Hf1–C14_Å": 2.38, "bonded": "Hf to 3 Hf and 2 Si; C to 1 Hf (×3); H to 1 Hf (×2)"}, "top": {"eV_against_the_top_on_the_structures_mesh": 0.0, "parting_Hf1–C14_Å": 3.4, "bonded": "Hf to 4 Hf and 2 Si; C to 1 Hf (×4)"}, "after": {"eV_against_the_top_on_the_structures_mesh": -0.67, "parting_Hf1–C14_Å": 4.16, "bonded": "Hf to 4 Hf and 2 Si; C to 1 Hf (×7)"}}, "at_the_top": {"bonds_to_the_slab_Å": {"Hf1–Si(s)": [2.5, 2.73], "Hf1–Hf(s)": [3.02, 3.14, 3.32, 3.68], "C2–Hf(s)": [2.56], "C6–Hf(s)": [2.54], "C10–Hf(s)": [2.54], "C18–Hf(s)": [2.53]}, "own_bonds_Å": {"Hf1–C2": 2.3, "Hf1–C6": 2.31, "C10–C12": 1.42, "C12–C14": 1.41, "C14–C16": 1.41, "C10–C18": 1.43, "C16–C18": 1.42}, "bader_charge_e": -0.41, "bader_charges_e": {"Hf1": 1.42, "C2": -0.6, "C6": -0.61, "C10": -0.21, "C12": -0.07, "C14": -0.08, "C16": -0.08, "C18": -0.22}, "work_function_eV": {"clean": 4.4, "with_it": 3.94}, "d_band_centre_of_the_bonded_atoms_when_clean_eV": 1.41, "largest_move_of_a_slab_atom_Å": 0.42, "wavenumbers_cm-1": "67i 52 59 79 88 114 133 136 141 153 218 239 244 260 264 332 364 477 501 514 525 576 590 703 713 738 807 813 820 847 988 992 1031 1043 1113 1191 1199 1230 1329 1330 1334 1338 1368 1372 1402 1420 2782 2783 2820 2864 2918 2919 3024 3103 3112 3117 3128", "structure_Å": "Hf1 0.00 0.00 1.37; C2 1.37 -1.64 2.21; H3 1.99 -2.53 1.95; H4 0.59 -2.06 2.87; H5 2.06 -1.03 2.84; C6 -0.80 1.99 2.20; H7 0.06 2.01 2.92; H8 -1.70 1.68 2.76; H9 -0.97 3.09 2.03; C10 -3.51 -3.68 2.40; H11 -3.73 -4.74 2.41; C12 -2.28 -3.09 2.82; H13 -1.36 -3.65 3.02; C14 -2.47 -1.71 2.96; H15 -1.74 -0.98 3.33; C16 -3.79 -1.40 2.55; H17 -4.24 -0.41 2.53; C18 -4.46 -2.61 2.24; H19 -5.53 -2.72 2.12; Si(s) -0.26 0.06 -1.12; Hf(s) -2.93 0.10 -0.86; Hf(s) 2.14 1.26 -0.84; Hf(s) -0.81 2.55 -0.28; Hf(s) 1.56 -1.96 -0.32; Si(s) -1.16 -2.01 -0.07; Hf(s) -3.62 -3.15 -0.08"}}, "run_times": ["a search for a fragment's poses with the learned potential PET-MAD (67 atoms): 537 s on 16 vCPUs (AMD EPYC).", "a search for a step's saddles with the learned potential PET-MAD (67 atoms): 1,305 s on 16 vCPUs (AMD EPYC).", "rev-vdW-DF2 search for a saddle and its ends in our DFT code, with the learned potential PET-MAD choosing the steps, 2 runs (67 atoms): 665 to 1,216 s each on 16 vCPUs (AMD EPYC).", "rev-vdW-DF2 relaxation of a slab in our DFT code (48 atoms): 69 s on 16 vCPUs (Intel Xeon).", "rev-vdW-DF2 single point on a slab in our DFT code, with a search for lower electronic states, 3 runs (48 to 67 atoms): 46 to 264 s each on 16 vCPUs (AMD EPYC).", "r²SCAN+rVV10 single point on a slab in our DFT code, with a search for lower electronic states, 2 runs (48 to 67 atoms): 94 to 429 s each on 16 vCPUs (AMD EPYC, Intel Xeon).", "optB88-vdW single point on a slab in our DFT code, with a search for lower electronic states, 2 runs (48 to 67 atoms): 44 to 55 s each on 16 vCPUs (AMD EPYC, Intel Xeon).", "RPBE single point on a slab in our DFT code, with a search for lower electronic states, 2 runs (48 to 67 atoms): 33 to 123 s each on 16 vCPUs (AMD EPYC, Intel Xeon).", "searches for saddles and their ends with a learned potential, and not DFT (67 atoms): 41 s on one shared H100.", "rev-vdW-DF2 force constants of an adsorbate by finite differences in our DFT code, 4 runs (67 atoms): 363 to 706 s each on 16 vCPUs (AMD EPYC, Intel Xeon)."]}